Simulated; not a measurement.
{"formula": "Nb6MoCo", "space_group": "I4/mmm", "property": "Bader charges", "method": {"name": "r²SCAN, with Bader's analysis of the density", "program": "our DFT code", "known_error": "In our tests on over 100 crystals, our DFT code's and VASP's mean charges of an element differed by 0.01 e in the median, and by about 0.3 e at most, in perchlorates, where our DFT code's match a calculation with all the electrons."}, "notes": ["Sites are numbered by element in the order of the structure's list, and are given only where an element's atoms differ by 0.05 e or more.", "A Bader charge is not an oxidation state: in a salt it's usually smaller, and in an alloy it also counts how the atoms share the space.", "Our own script averages the atoms' charges, and gives any maximum of the density on a bond between two like atoms of a non-metal or metalloid to those atoms.", "Electrons between the atoms, as in an electride, count as an atom's unless the density has a maximum there.", "The remaining notes are on the crystal's structure and ground state.", "r²SCAN puts the magnetic metals Cr, Fe and Co too low in energy beside many of their compounds, so one that has been made can seem unstable, most of all where that element is among its competing phases.", "r²SCAN can give a metal moments that are too large, or that the real one lacks, and can choose the wrong order."], "caution": "The crystal's structure or ground state is in some doubt; see the notes after the results.", "values": {"mean_charges_e": {"Nb": 0.25, "Mo": -0.71, "Co": -0.8}, "charges_of_unlike_sites_e": {"Nb1": 0.02, "Nb2": 0.36}, "mean_basin_volumes_Å3": {"Nb": 16.7, "Mo": 18.8, "Co": 15.7}}, "structure": {"cell": {"a": 4.547, "c": 13.057}, "sites": [["Nb", "4e", 0, 0, 0.2478], ["Nb", "8g", 0, 0.5, 0.1199], ["Mo", "2a", 0, 0, 0], ["Co", "2b", 0, 0, 0.5]], "relaxed_in": "r²SCAN", "starting_structure": "a calculated one from the Alexandria database"}, "ground_state": {"method": "r²SCAN", "program": "our DFT code", "energy_above_hull_meV_per_atom": 44, "magnetic_order": "ferromagnetic", "kind_of_order_is_decided_in_this_method": false}, "notes_on_the_results": {"notes": ["The remaining notes are on the crystal's structure and ground state.", "The magnetic order is undecided, since the lowest states are too close to rank with confidence."]}, "run_times": {"this_property": ["Our DFT code, r²SCAN single point with Bader charges (8 atoms, 784 k-points, spin-polarised): 67 s on 4 vCPUs (AMD EPYC)."]}}